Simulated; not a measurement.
{"formula": "Cu2InSn2", "space_group": "C2/c", "property": "optical response and colour of a metal", "method": {"name": "r²SCAN", "program": "dft", "known_error": "In our tests on 21 metals, its reflectance near 633 nm missed the measured one by 4 percentage points in the median, but by 19 to 28 in copper, TiN and AuAl₂, and in an earlier test by 38 in VN."}, "notes": ["The spectrum is that of independent particles, without local fields or spin–orbit coupling. The free electrons' damping isn't calculated, but taken as 0.1 eV. The transitions between bands are smeared by 0.1 eV, and their lifetimes, which would smooth peaks and dips, are left out.", "A reflectance is a flat surface's at normal incidence, and the colour is that of its mirror reflection in daylight. They and ε are means over polarisations. The film is free-standing and has that mean ε, and the sunlight is AM1.5G. The sphere is far smaller than the wavelength, and a value for a range is a mean over photon energy.", "r²SCAN puts the filled d bands of Cu too high, so any transitions from them begin too low, in a true metal by some tenths of an eV.", "The lowest plasmon is taken as the first energy at which ε₁ rises through zero with an ε₂ under 2, or under 5 if that zero is sharp. The strongest peak of energy loss can lie far higher. Over 8 eV ε₁ often grazes zero, so the plasmon can be many eV wide, and another zero could have counted. Its energy hasn't been tested against measurement.", "The remaining notes are on the crystal's structure and ground state.", "r²SCAN puts grey tin, the reference for Sn, about 0.1 eV per atom too far below white tin, the metal (against the real difference in Mehl et al., arXiv:2010.07168). So a metal's formation energy can be about 0.1 eV too high for each Sn atom, as our fit to measured intermetallics also finds, with a wide scatter. That changes its energy above the hull only where elemental Sn is a competing phase."], "values": {"unscreened_plasma_energy_of_free_electrons_eV": 5.54, "least_unscreened_plasma_energy_over_polarisations_eV": 5.4, "polarisation_of_plasmon_and_onset": "none, as they are those of the mean ε", "lowest_plasmon_eV": 12.9, "interband_onset_eV": null, "reflectance_percent": {"450 nm": 80, "550 nm": 82, "633 nm": 81, "650 nm": 81}, "permittivity_at_633_nm": {"ε1": -32, "ε2": 29}, "interband_ε2": {"0.5 eV": 124, "0.75 eV": 101, "1 eV": 72, "1.25 eV": 62, "1.5 eV": 52, "2 eV": 26, "3 eV": 7.6, "5 eV": 4.4}, "plasmonic_quality_−ε1/ε2_at_633_nm": 1.1, "colour_CIELAB": {"L*": 92, "a*": -1, "b*": 1, "C*": 1}, "sunlight_absorbed_by_an_opaque_piece_percent": 20, "daylight_through_a_10_nm_film_percent": 14, "width_of_hyperbolic_range_eV": 0.0, "absorption_of_a_small_sphere_in_water_um2_per_um3": {"400 to 700 nm": 7.7, "700 to 1350 nm": 2.0}, "mean_interband_ε2_from_800_to_2500_nm": 79}, "structure": {"cell": {"a": 11.489, "b": 6.748, "c": 6.631, "beta": 125.44}, "sites": [["Cu", "8f", 0.078, 0.2444, 0.48], ["In", "4e", 0, 0.6024, 0.25], ["Sn", "8f", 0.178, 0.0818, 0.2368]], "relaxed_in": "r²SCAN", "starting_structure": "a calculated one from the Alexandria database"}, "ground_state": {"method": "r²SCAN", "program": "dft", "energy_above_hull_meV_per_atom": 100, "magnetic_order": "none"}, "notes_on_the_results": {"notes": ["The free electrons' plasma energy is 5.54 eV (5.7 along b, 5.6 at 3° from a and 5.4 nearly perpendicular to the ab plane). With the transitions between bands, the lowest plasmon lies at 12.90 eV, where the mean ε₁ rises through zero and ε₂, with the free electrons' part, is 0.65.", "The mean ε₂ of the transitions between bands is already over 1 at 0.3 eV, the lowest energy that is looked at, so no onset is given. A clear window, in which it stays under 1 just above the plasmon, is looked for only where the plasmon lies under 5 eV.", "At 633 nm, depending on the polarisation, the reflectance runs from 77 to 84%, a contrast of 6 points by the unrounded values.", "The absorption of a small sphere of it in water has no strong, clear peak between 0.5 and 5 eV, but rises to 116 μm² per μm³ by 5 eV. The sphere's plasmon needs ε₁ near −3.5 and a small ε₂."]}, "run_times": {"this_property": ["r²SCAN single point with independent-particle optics (10 atoms, 300 k-points, 150-point k-mesh for the optics, 141 bands, k·p interpolation between the k-points): 43 s on 16 vCPUs (AMD EPYC)."]}}